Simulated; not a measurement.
{"formula": "Sc4RhPdGa2", "space_group": "R-3m", "property": "relaxed structure and formation energy", "method": {"name": "r²SCAN", "program": "dft", "known_error": "On alloys and other crystals with few anions or none in our tests, it missed measured formation enthalpies by 0.05 eV per atom and volumes by 1.5% on average. Its competing phases and elements may have used any of our builds. Put on one zero, their energies agreed within 0.13 meV per atom in nine of ten, but about one magnetic run in fifty ended in another state."}, "notes": ["A learned potential took the relaxation's first steps, and DFT finished it. No distortion of lower symmetry was looked for, except any that an order of spins or orbitals brings, so the crystal may be unstable against one.", "The hull is built from a list of measured and predicted phases of these elements, in the same method. Most of those were relaxed by a learned potential and then loosely by DFT, which in a few left the potential's cell as it was.", "In our tests the cohesive energies of 22 transition metals missed by 0.4 eV per atom on average, and a compound carries its elements' errors in proportion.", "The states at the Fermi level are averaged over about 0.1 eV.", "A label such as Sc1 counts that element's sites, in the structure's order.", "The formation energy is relative to hcp Sc (ferromagnetic in r²SCAN, unlike the real metal; the moments lower that metal by about 40 meV per Sc atom), fcc Rh, fcc Pd (ferromagnetic in r²SCAN, unlike the real metal; the moments lower that metal by about 10 meV per Pd atom) and α-Ga.", "Our list of phases has no other structure of this formula, so none was compared."], "values": {"formation_energy_eV_per_atom": -0.799, "energy_above_hull_meV_per_atom": 38, "cohesive_energy_eV_per_atom": 4.72, "band_gap_eV": 0.0, "states_at_fermi_level_per_eV_per_atom": 0.54, "unenhanced_sommerfeld_coefficient_mJ_per_K2_per_mol_of_atoms": 1.28, "density_g_per_cm3": 6.08, "volume_Å3_per_atom": 18.03, "magnetic_order": "none", "dimensions_of_bonding": 3, "is_polar": false, "nearest_neighbours_Å": {"Sc–Rh": 2.82, "Sc–Ga": 2.85, "Sc–Pd": 2.87}, "neighbours": {"Sc1": "1 Rh at 2.82 Å, 4 Ga (3 at 2.85 and 1 at 2.88 Å), 3 Pd at 2.87 Å and 6 Sc (3 at 3.30 and 3 at 3.35 Å)", "Sc2": "4 Ga (1 at 2.85 and 3 at 2.88 Å), 3 Rh at 2.85 Å, 1 Pd at 2.89 Å and 6 Sc (3 at 3.27 and 3 at 3.30 Å)", "Rh": "8 Sc (2 at 2.82 and 6 at 2.85 Å) and 6 Ga at 3.31 Å", "Pd": "8 Sc (6 at 2.87 and 2 at 2.89 Å) and 6 Ga at 3.30 Å", "Ga": "8 Sc (4 at 2.85 and 4 at 2.88 Å), 3 Pd at 3.30 Å and 3 Rh at 3.31 Å"}, "lowest_mixture_of_other_formulas": [{"formula": "ScGa", "space_group": "Cmcm", "share_of_atoms": 0.417, "formation_energy_eV_per_atom": -0.683, "structure_is_from": "the Materials Project"}, {"formula": "Sc4Pd3Ga", "space_group": "R-3m", "share_of_atoms": 0.333, "formation_energy_eV_per_atom": -0.851, "structure_is_from": "Alexandria"}, {"formula": "ScRh", "space_group": "Pm-3m", "share_of_atoms": 0.25, "formation_energy_eV_per_atom": -1.075, "structure_is_from": "the Materials Project"}], "energy_above_that_mixture_meV_per_atom": 38}, "structure": {"cell": {"a": 4.674, "c": 22.881}, "sites": [["Sc", "6c", 0, 0, 0.1234], ["Sc", "6c", 0, 0, 0.3737], ["Rh", "3a", 0, 0, 0], ["Pd", "3b", 0, 0, 0.5], ["Ga", "6c", 0, 0, 0.2493]], "relaxed_in": "r²SCAN", "before_relaxation": {"source": "a calculated one from the Alexandria database", "space_group": "R-3m", "cell": {"a": 4.694, "c": 23.019}, "sites": [["Sc", "6c", 0, 0, 0.1234], ["Sc", "6c", 0, 0, 0.3735], ["Rh", "3a", 0, 0, 0], ["Pd", "3b", 0, 0, 0.5], ["Ga", "6c", 0, 0, 0.2491]]}}, "notes_on_the_results": {"notes": ["No lower state came from starting with parallel or opposed spins."]}, "run_times": {"relaxation_and_ground_state": ["The learned potential PET-MAD, first guess at the structure, which DFT may not use (8 atoms): 11 s on 4 vCPUs (AMD EPYC).", "r²SCAN single point, 7 runs: from 9 s (8 atoms, 64 k-points, spin-polarised) to 29 s (16 atoms, 128 k-points, spin-polarised, light settings) on 4 vCPUs (AMD EPYC), summing to 1.9 min.", "r²SCAN single point, 2 runs (16 atoms, 128 k-points, spin-polarised, light settings): 12 to 15 s each on 16 vCPUs (AMD EPYC).", "r²SCAN relaxation (8 atoms, 256 k-points, 4 steps): 17 s on 4 vCPUs (AMD EPYC).", "r²SCAN single point with band energies (8 atoms, 338 k-points, bands at 154 k-points): 23 s on 4 vCPUs (AMD EPYC).", "Together these used 18 vCPU-minutes."]}}